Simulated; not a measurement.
{"reaction": "FeCpMe(CO)2 → FeCp(CO)2 + Me", "what": "Loss of Me from dicarbonyl(cyclopentadienyl)(methyl)iron as a radical, in the gas", "ligands": {"Cp": "cyclopentadienyl", "Me": "methyl", "CO": "carbonyl"}, "about": "Each species is calculated as one uncharged molecule in vacuum, in its lowest form found, whatever its form in a real solid, liquid or vapour. Molecules are chosen to fill series, and some have never been made.", "series": ["Loss of X from FeCp(CO)2X as a radical, in the gas"], "method": {"program": "The DFT code, in Gaussian basis sets, with all electrons and scalar relativity (X2C).", "structures": "Shapes, conformers and spins were searched with the learned potential OrbMol-v2. The lowest few of each spin were then relaxed in PBE0-D3(BJ), which also gave the harmonic vibrations. That used x2c-TZVPPall on C and H, and the energies' basis on other atoms.", "energies": "Single points on those structures, each with a search for lower electronic states, in x2c-TZVPPall (quadruple zeta from K on) with added diffuse functions, and with no counterpoise correction. Open shells are unrestricted, and so is a singlet where that lowers it. Each species has the spin that is lowest in ωB97M-V, which is the main method. ωB97M(2) is a double hybrid. Its second-order term can fail badly for a partly filled d shell, above all in the first row.", "CCSD(T)": "On restricted Hartree–Fock orbitals, in x2c-TZVPPall, plus MP2's change on going to x2c-QZVPPall with added diffuse functions. Hf to Hg instead have cc-pwCVTZ-PP and cc-pwCVQZ-PP, with core potentials. The valence is correlated, with any shells just under it, and the rest is frozen. It isn't extrapolated to a complete basis.", "thermal_terms": "An ideal gas at 1 bar, of rigid rotors with PBE0-D3(BJ)'s unscaled harmonic vibrations. The entropy of modes under about 100 cm⁻¹ is damped by Grimme's formula. Only one conformer counts, so entropies and free energies of floppy molecules are rough. All the methods share these terms, and the spin–orbit shift.", "charges_and_bond_orders": "Intrinsic charges and spin populations come from the DFT code's own form of intrinsic atomic orbitals, and bond orders are Wiberg–Mayer indices in similar orbitals.", "spin_orbit_coupling": "Only degenerate radicals' first-order lowering is counted, from their PBE0 orbitals, or for a free atom from the DFT code's built-in PBE atom."}, "check_against_measurements": "On 30 measured transition metals' bond enthalpies (nearly all to F, Cl or methyl, and none of them to Zr or Hf), ωB97M-V is off by a mean of 18 kJ/mol (4.8%), and passes the marks that were set beforehand. Its changes between like molecules are 23% off, and 47 of the 49 clear ones have the right sign. The other methods' mean errors are PBE0-D3(BJ) 3.7%, r²SCAN-D4 6.2%, ωB97M(2) 5.3%, CCSD(T) 3.8% on 25. CCSD(T)'s leaves out 1 case with a free Cu atom or opposed spins, withheld by a rule made after this check showed that such values can be far off.", "check_of_the_search": "Of 139 random reactions that were searched again, with 2.5 times the effort and other random starts, 0 of 263 species and 2 of 32 saddles came out over 4 kJ/mol lower. The largest fall in a barrier was 41 kJ/mol (13%). The reaction enthalpies moved by a mean of 0.1 kJ/mol (0.04%). That leaves out 1 whose repeat hadn't ended.", "doubts": ["Some of these results are doubtful; see the notes after them."], "products_less_reactants": {"enthalpy_at_298_K_kJ_per_mol": {"ωB97M-V": 181.6, "PBE0-D3(BJ)": 169.4, "r²SCAN-D4": 175.2, "ωB97M(2)": 244.8, "CCSD(T)": 208.1}, "agreement": "The 5 values agree on its sign. They span 75 kJ/mol, or 42% of ωB97M-V's.", "its_parts_kJ_per_mol": {"ωB97M-V electronic energy": 197.7, "spin–orbit shift": 0.0, "PBE0-D3(BJ) zero-point energy": -22.0, "heating to 298 K": 5.9}, "PBE0-D3(BJ)_entropy_at_298_K_J_per_mol_K": 174, "ωB97M-V_Gibbs_energy_at_1_bar_kJ_per_mol": {"298 K": 130, "500 K": 94, "700 K": 59}, "D3(BJ)_dispersion's_part_of_PBE0's_value_kJ_per_mol": 13.2}, "the_broken_bond_in_PBE0-D3(BJ)": {"ligand": "Me", "distances_Å": {"Fe–C": 2.028}, "bond_order": 0.66, "relaxed_force_constant_N_per_m": 183, "ligand's_intrinsic_charge_e": -0.26, "ligand's_Bader_charge_e": -0.25, "electronic_energy_to_part_the_unrelaxed_fragments_kJ_per_mol": 227, "their_relaxation_afterwards_kJ_per_mol": {"the rest": -7, "the ligand": -34}}, "ceilings_on_the_rate": {"method": "A rough ceiling, as no path was searched: the equilibrium constant, times the rate at which the two products would rejoin if every collision of hard spheres 5 Å across did so, and at most kT/h. A barrier to rejoining, a change of spin or the need to line up makes the real rate lower, perhaps by powers of ten. It's the forward rate alone, in the high-pressure limit, so a small molecule at a reactor's pressure can be far slower, and a surface far faster. The rates aren't checked against measurements, and an error of 10 kJ/mol changes one 8-fold at 300 °C. The methods share their entropies, whose error can be tenfold too, and isn't in the spread.", "200 °C": {"log10_of_the_rate_per_s": {"ωB97M-V": -0.9, "PBE0-D3(BJ)": 0.4, "r²SCAN-D4": -0.2, "ωB97M(2)": -7.9, "CCSD(T)": -3.9}, "spread_across_methods_in_powers_of_ten": 8.3, "in_ωB97M-V": {"set_by": "the products' parting", "ΔH_kJ_per_mol": 182, "log10_of_the_prefactor_of_exp(−ΔH/RT)_per_s": 19.2}}, "300 °C": {"log10_of_the_rate_per_s": {"ωB97M-V": 2.5, "PBE0-D3(BJ)": 3.6, "r²SCAN-D4": 3.1, "ωB97M(2)": -3.2, "CCSD(T)": 0.1}, "spread_across_methods_in_powers_of_ten": 6.9, "in_ωB97M-V": {"set_by": "the products' parting", "ΔH_kJ_per_mol": 182, "log10_of_the_prefactor_of_exp(−ΔH/RT)_per_s": 19.1}}, "400 °C": {"log10_of_the_rate_per_s": {"ωB97M-V": 5.0, "PBE0-D3(BJ)": 5.9, "r²SCAN-D4": 5.5, "ωB97M(2)": 0.1, "CCSD(T)": 2.9}, "spread_across_methods_in_powers_of_ten": 5.8, "in_ωB97M-V": {"set_by": "the products' parting", "ΔH_kJ_per_mol": 181, "log10_of_the_prefactor_of_exp(−ΔH/RT)_per_s": 19.0}}}, "species": [{"species": "FeCpMe(CO)2", "name": "dicarbonyl(cyclopentadienyl)(methyl)iron", "formula": "C8H8FeO2", "spin": "singlet", "spins_tried": ["singlet", "triplet", "quintet"], "starts_relaxed": {"by the learned potential": 38, "by DFT, until clearly higher": 4}, "in_PBE0-D3(BJ)": {"bonds_to_the_centre": [{"ligand": "Cp", "count": 1, "binds": "by 5 of its 5 possible donor atoms", "distances_Å": {"Fe–C": [2.091, 2.092, 2.093, 2.094, 2.1]}, "sum_of_those_bonds'_orders": 1.23, "ligand's_intrinsic_charge_e": -0.29}, {"ligand": "Me", "count": 1, "distances_Å": {"Fe–C": 2.028}, "bond_order": 0.66, "relaxed_force_constant_N_per_m": 183, "ligand's_intrinsic_charge_e": -0.26}, {"ligand": "CO", "count": 2, "distances_Å": {"Fe–C": 1.739}, "bond_order": 0.96, "relaxed_force_constant_N_per_m": 341, "ligand's_intrinsic_charge_e": -0.07}], "angles_degrees": {"C–Fe–C": [86, 94], "C–Fe–Cp": [122, 128]}, "centre's_charge_e": {"intrinsic": 0.7, "Bader": 0.81}, "dipole_moment_D": 2.85, "highest_filled_level_eV": -6.81, "orbital_gap_eV": 6.23, "zero_point_energy_kJ_per_mol": 368.3, "entropy_at_298_K_J_per_mol_K": 422, "strongest_harmonic_infrared_bands_[cm⁻¹,km/mol]": [[604, 67], [628, 80], [674, 66], [2082, 920], [2124, 785]], "atoms_Å": "Fe 0.000 0.000 0.000; C 0.417 1.909 -0.746; C 0.499 1.922 0.659; C -0.777 1.546 1.180; C -1.636 1.314 0.084; C -0.910 1.524 -1.109; H 1.221 2.129 -1.430; H 1.377 2.155 1.240; H -1.037 1.456 2.222; H -2.657 0.976 0.146; H -1.288 1.415 -2.113; C -1.352 -1.510 0.067; H -1.935 -1.422 0.986; H -0.910 -2.508 0.045; H -2.022 -1.420 -0.789; C 0.855 -0.870 1.240; O 1.394 -1.444 2.067; C 0.744 -0.882 -1.301; O 1.210 -1.466 -2.165"}}, {"species": "FeCp(CO)2", "name": "dicarbonyl(cyclopentadienyl)iron", "formula": "C7H5FeO2", "spin": "doublet", "⟨S²⟩_in_ωB97M-V": 0.769, "spins_tried": ["doublet", "quartet"], "starts_relaxed": {"by the learned potential": 30, "by DFT, until clearly higher": 2}, "in_PBE0-D3(BJ)": {"bonds_to_the_centre": [{"ligand": "Cp", "count": 1, "binds": "by 5 of its 5 possible donor atoms", "distances_Å": {"Fe–C": [2.106, 2.115, 2.122, 2.132, 2.145]}, "sum_of_those_bonds'_orders": 1.06, "ligand's_intrinsic_charge_e": -0.42}, {"ligand": "CO", "count": 2, "distances_Å": {"Fe–C": 1.753}, "bond_order": 1.02, "relaxed_force_constant_N_per_m": 332, "ligand's_intrinsic_charge_e": -0.14}], "angles_degrees": {"C–Fe–C": [93], "C–Fe–Cp": [130]}, "centre's_charge_e": {"intrinsic": 0.71, "Bader": 0.79}, "centre's_intrinsic_spin_population": 1.11, "dipole_moment_D": 2.63, "highest_filled_level_eV": -6.19, "orbital_gap_eV": 4.37, "zero_point_energy_kJ_per_mol": 268.1, "entropy_at_298_K_J_per_mol_K": 401, "strongest_harmonic_infrared_bands_[cm⁻¹,km/mol]": [[589, 55], [667, 54], [831, 58], [2061, 1104], [2118, 964]], "atoms_Å": "Fe 0.000 0.000 0.000; C 1.154 -0.134 1.803; C -0.190 -0.562 2.030; C -0.439 -1.693 1.219; C 0.713 -1.932 0.438; C 1.704 -0.967 0.814; H 1.643 0.698 2.284; H -0.884 -0.119 2.727; H -1.370 -2.235 1.161; H 0.843 -2.721 -0.285; H 2.698 -0.895 0.401; C 0.605 0.276 -1.622; O 1.049 0.466 -2.659; C -0.745 1.585 0.101; O -1.196 2.633 0.193"}}, {"species": "Me", "name": "methyl radical", "formula": "CH3", "smiles": "[CH3]", "spin": "doublet", "⟨S²⟩_in_ωB97M-V": 0.753}], "notes_on_the_results": {"doubts": ["ωB97M-V's reaction energy is 26 kJ/mol below CCSD(T)'s 224 (both electronic), so the main value is unsure.", "The reaction energy by ωB97M(2) lies 63 kJ/mol outside the range of ωB97M-V, PBE0-D3(BJ) and r²SCAN-D4. Either side may be wrong, as where one determinant describes a species badly.", "CCSD(T) is unsure for FeCpMe(CO)2, whose T1 diagnostic is 0.051.", "CCSD(T) is unsure for FeCp(CO)2, whose T1 diagnostic is 0.043."]}, "run_times": ["search over shapes, conformers and spins, with the learned potential OrbMol-v2, 3 runs (4 to 19 atoms): 14 to 198 s each on 4 vCPUs (AMD EPYC).", "PBE0-D3(BJ) relaxations and vibrations, in the DFT code, 2 runs (15 to 19 atoms): 569 to 659 s each on 8 vCPUs (AMD EPYC).", "single points in four functionals, with PBE0's charges and bond orders, in the DFT code, 2 runs (15 to 19 atoms): 340 to 751 s each on 8 vCPUs (AMD EPYC).", "PBE0-D3(BJ) relaxations and vibrations, in the DFT code (4 atoms): 14 s on 4 vCPUs (Intel Xeon).", "single points in four functionals, with PBE0's charges and bond orders, in the DFT code (4 atoms): 15 s on 4 vCPUs (AMD EPYC).", "CCSD(T) in a triple-zeta basis, and MP2 in a quadruple-zeta one, in the DFT code (19 atoms): 993 s on 32 vCPUs (AMD EPYC).", "CCSD(T) in a triple-zeta basis, and MP2 in a quadruple-zeta one, in the DFT code (15 atoms): 68 s on one H200.", "CCSD(T) in a triple-zeta basis, and MP2 in a quadruple-zeta one, in the DFT code (4 atoms): 4 s on 4 vCPUs (AMD EPYC).", "PBE0-D3(BJ) single points of the two unrelaxed fragments, in the DFT code (15 atoms): 21 s on 8 vCPUs (AMD EPYC)."]}